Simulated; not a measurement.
{"formula": "CrAsO4", "space_group": "Pnma", "property": "refractive index and optical absorption", "method": {"name": "r²SCAN+U by independent particles, moved to HSE06's gap, without excitons, local fields, phonons or spin–orbit coupling", "program": "dft", "known_error": "We have no test on magnets, and in our tests on 54 other crystals with direct gaps over 1.2 eV, it missed the refractive index measured below the gap by 3% on average."}, "notes": ["In a magnet one shift for all transitions is crude, and those within an ion's own shell, which colour many such crystals, are missing.", "The onsets share the error of HSE06's gap. In our tests on 44 magnetic insulators of 3d metals, HSE06 missed the measured gap, mostly an edge of absorption, by 0.7 eV on average, and was usually too wide.", "Coordinates of k are in the reciprocal axes of the conventional cell.", "The remaining notes are on the crystal's structure and ground state.", "A real form can lie above another if it is made at high pressure or temperature. DFT can also misrank two forms, as r²SCAN puts rutile above anatase, and hcp Co above bcc.", "In our tests on oxides, the gap in r²SCAN with a U missed measured ones by 0.5 eV on average, and was about as often too wide as too narrow.", "r²SCAN+U can choose the wrong magnetic order, or give one to a crystal that really has none."], "caution": "The crystal's structure or ground state is in some doubt; see the notes after the results.", "structure": {"cell": {"a": 8.991, "b": 6.28, "c": 4.778}, "sites": [["Cr", "4a", 0, 0, 0], ["As", "4c", 0.1807, 0.25, 0.4775], ["O", "4c", 0.1144, 0.25, 0.8162], ["O", "4c", 0.3707, 0.25, 0.4125], ["O", "8d", 0.1253, 0.0246, 0.3267]], "relaxed_in": "r²SCAN+U (U = 1 eV on Cr)", "starting_structure": "a calculated one from the Materials Project"}, "values": {"refractive_index_at_long_wavelengths": 1.95, "electronic_permittivity": 3.79, "refractive_index_at_589_nm": 1.99, "refractive_index_at_589_nm_by_polarisation": {"along a": 1.98, "along b": 2.01, "along c": 1.96}, "birefringence_at_long_wavelengths": 0.047, "birefringence_at_589_nm": 0.051, "abbe_number": 33, "onset_of_direct_absorption_at_1_per_μm_eV": 4.09, "onset_above_band_gap_eV": 0.23, "onset_of_direct_absorption_at_10_per_μm_eV": 5.23, "direct_absorption_at_589_nm_per_μm": 0, "efficiency_of_an_ideal_solar_cell_0.5_μm_thick_by_direct_absorption_percent": 0.0}, "ground_state": {"method": "r²SCAN+U", "program": "dft", "energy_above_hull_meV_per_atom": 19, "magnetic_order": "ferromagnetic", "kind_of_order_is_decided_in_this_method": false}, "notes_on_the_results": {"notes": ["Every transition is moved up by 1.51 eV, which makes the least direct gap 3.94 eV, as in HSE06. The band gap in HSE06 is 3.86 eV, and without phonons nothing is absorbed between the two.", "The transition across r²SCAN+U's least direct gap, at the zone-boundary point k = (0.5, 0, 0.5), is forbidden or nearly so: its Kane energy 2|p|²/m is under 0.01 eV. The first transition at that point whose mean Kane energy is 1 eV or more lies 2.59 eV higher.", "Some polarisation reaches 1 per μm at 3.95 eV, and at 4.36 eV all of them do, a spread of 0.42 eV. By axis, it is first reached at 3.95 eV along a, 4.09 eV along b and 4.36 eV along c. In between, the strongest absorption falls back to 1.7 per μm, at 4.09 eV.", "Up to 11 eV, the mean ε₂, smoothed, has a peak of 5.5 at 7.7 eV.", "The remaining notes are on the crystal's structure and ground state.", "The crystal lies 19 meV per atom above another structure of this formula, one from our own calculations in space group Pbcn.", "The magnetic order is undecided, since the lowest states are too close to rank with confidence.", "The gap depends on the order: in r²SCAN+U and on the same k-points, another state, with opposed spins and no net moment, has a gap that is 0.28 eV wider."]}, "run_times": {"this_property": ["HSE06 single point with band energies (24 atoms, 32 k-points, bands at 1 k-point, spin-polarised): 68 s on 16 vCPUs (AMD EPYC).", "r²SCAN+U single point with independent-particle optics, 2 runs (24 atoms, 144 k-points, spin-polarised): 25 s (1 k-point for the optics, 53 empty bands) and 10 min (83 empty bands) on 16 vCPUs (AMD EPYC).", "Together these used 3.2 vCPU-hours."]}}